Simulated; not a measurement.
{"formula": "ZrNbSi", "space_group": "P4/nmm", "property": "optical response and colour of a metal", "method": {"name": "r²SCAN", "program": "dft", "known_error": "In our tests on 21 metals, its reflectance near 633 nm missed the measured one by 4 percentage points in the median, but by 19 to 28 in copper, TiN and AuAl₂, and in an earlier test by 38 in VN."}, "notes": ["The spectrum is that of independent particles, without local fields or spin–orbit coupling. The free electrons' damping isn't calculated, but taken as 0.1 eV. The transitions between bands are smeared by 0.1 eV, and their lifetimes, which would smooth peaks and dips, are left out.", "A reflectance is a flat surface's at normal incidence, and the colour is that of its mirror reflection in daylight. They and ε are means over polarisations. The film is free-standing and has that mean ε, and the sunlight is AM1.5G. The sphere is far smaller than the wavelength, and a value for a range is a mean over photon energy. The dip is the lowest clear local minimum from 390 to 750 nm, and its place is only rough.", "The lowest plasmon is taken as the first energy at which ε₁ rises through zero with an ε₂ under 2, or under 5 if that zero is sharp. The strongest peak of energy loss can lie far higher. Over 8 eV ε₁ often grazes zero, so the plasmon can be many eV wide, and another zero could have counted. Its energy hasn't been tested against measurement."], "caution": "The crystal's structure or ground state is in some doubt; see the notes after the results.", "structure": {"origin_choice": 2, "cell": {"a": 3.821, "c": 7.47}, "sites": [["Zr", "2c", 0.25, 0.25, 0.3627], ["Nb", "2a", 0.75, 0.25, 0], ["Si", "2c", 0.25, 0.25, 0.7394]], "relaxed_in": "r²SCAN", "starting_structure": "a calculated one from the Alexandria database"}, "values": {"unscreened_plasma_energy_of_free_electrons_eV": 4.24, "least_unscreened_plasma_energy_over_polarisations_eV": 2.97, "polarisation_of_plasmon_and_onset": "across c", "lowest_plasmon_eV": 18.09, "interband_onset_eV": null, "reflectance_percent": {"450 nm": 53, "550 nm": 51, "633 nm": 51, "650 nm": 52}, "permittivity_at_633_nm": {"ε1": 3.1, "ε2": 20}, "dip_in_reflectance": {"wavelength_nm": 600, "reflectance_percent": 50}, "interband_ε2": {"0.5 eV": 40, "0.75 eV": 39, "1 eV": 36, "1.25 eV": 32, "1.5 eV": 25, "2 eV": 19, "3 eV": 19, "5 eV": 8.5}, "colour_CIELAB": {"L*": 77, "a*": -1, "b*": -2, "C*": 2}, "sunlight_absorbed_by_an_opaque_piece_percent": 43, "daylight_through_a_10_nm_film_percent": 22, "width_of_hyperbolic_range_eV": 0.0, "absorption_of_a_small_sphere_in_water_um2_per_um3": {"400 to 700 nm": 12, "700 to 1350 nm": 5.0}, "mean_interband_ε2_from_800_to_2500_nm": 34}, "ground_state": {"method": "r²SCAN", "program": "dft", "energy_above_hull_meV_per_atom": 13, "magnetic_order": "none"}, "notes_on_the_results": {"notes": ["The free electrons' plasma energy is 4.24 eV (4.7 across c and 3.0 along c). The plasmon is given for light polarised across c, where the crystal conducts best. That polarisation's ε₁ first rises through zero at 1.38 eV, but with an ε₂ of 24 that is too damped to count as a plasmon. The lowest zero that is sharp, or has little loss, is the plasmon at 18.09 eV.", "Up to 8 eV, the mean ε₂ of the transitions between bands has a local peak of 11 at 6.8 eV. For light polarised across c, the ε₂ of the transitions between bands is already over 1 at 0.3 eV, the lowest energy that is looked at, so no onset is given. A clear window, in which it stays under 1 just above the plasmon, is looked for only where the plasmon lies under 5 eV.", "At 633 nm, depending on the polarisation, it reflects 48% across c and 56% along c, a contrast of 9 points by the unrounded values.", "The absorption of a small sphere of it in water has no strong, clear peak between 0.5 and 5 eV, but rises to 56 μm² per μm³ by 5 eV. The sphere's plasmon needs ε₁ near −3.5 and a small ε₂.", "From 4.69 eV to 6.15 eV, ε₁ is negative for one polarisation and positive for another, and that is the widest of several such stretches. But to count as hyperbolic it has to be larger in size than ε₂ in both, and no such range is 0.05 eV wide. Within that stretch it comes nearest at 5.80 eV, where ε is −2.5 + 8.0i across c and 2.9 + 5.1i along c.", "The remaining notes are on the crystal's structure and ground state.", "The crystal lies 13 meV per atom above another structure of this formula, one from OQMD in space group Pnma."]}, "run_times": {"this_property": ["r²SCAN single point with independent-particle optics (6 atoms, 512 k-points, 83 bands, k·p interpolation between the k-points): 69 s on 4 vCPUs (Intel Xeon)."]}}